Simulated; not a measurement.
{"formula": "CsPa(AsO4)2", "space_group": "P-3m1", "property": "spin–orbit splittings at the band edges", "method": {"name": "r²SCAN with spin–orbit coupling", "program": "dft", "known_error": "In our tests on 11 semiconductors with no atom heavier than tellurium, r²SCAN's split-off energies were typically 5% under the measured ones (in Carrier and Wei, arXiv:cond-mat/0403409), while its gaps are usually too narrow, and its spin splittings have had only one test against measurement (Sakano et al., arXiv:1205.3005)."}, "notes": ["The bands, and so the gap, were made self-consistent with spin–orbit coupling, with no atom moved.", "The crystal has an inversion, which with time reversal keeps every level twofold, so no band's spins are split.", "The remaining notes are on the crystal's structure and ground state.", "Few compounds of Pa have been made, so a missing competing phase is likelier than usual.", "Where empty 5f levels set the gap, that in r²SCAN can be far narrower than a hybrid functional's, and we haven't tested it against measurement.", "With spin–orbit coupling a gap in r²SCAN is usually too narrow, so it needn't be nearer the real one than the gap without."], "structure": {"cell": {"a": 5.707, "c": 8.817}, "sites": [["Cs", "1a", 0, 0, 0], ["Pa", "1b", 0, 0, 0.5], ["As", "2d", "1/3", "2/3", 0.2763], ["O", "2d", "1/3", "2/3", 0.0919], ["O", "6i", 0.1751, 0.8249, 0.3546]], "relaxed_in": "r²SCAN", "starting_structure": "a calculated one from the Alexandria database"}, "values": {"r²SCAN_gap_without_the_coupling_eV": 3.11, "r²SCAN_gap_with_the_coupling_eV": 2.97, "valence_top_at": "Γ", "conduction_bottom_at": "A", "valence_spin_splitting_meV": 0, "valence_spin_splitting_coefficient_α_eV_Å": 0, "conduction_spin_splitting_meV": 0, "conduction_spin_splitting_coefficient_α_eV_Å": 0}, "ground_state": {"method": "r²SCAN", "program": "dft", "energy_above_hull_meV_per_atom": 0, "magnetic_order": "none"}, "notes_on_the_results": {"notes": ["Without the coupling, neither edge is a threefold level that lies clear of the other bands, so no split-off energy is given."]}, "run_times": {"this_property": ["r²SCAN+SOC single point with band energies (12 atoms, 48 k-points, with a search for the band edges over many further k-points): 10 s on 16 vCPUs (AMD EPYC)."]}}